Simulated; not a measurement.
{"formula": "LaMg9Rh3", "space_group": "C2/m", "property": "barrier to an atom's migration", "of": {"atom": "Mg", "mechanism": "vacancy", "path": "the easiest"}, "method": {"name": "r²SCAN in a supercell, on paths from nudged elastic bands in the learned potential PET-MAD", "program": "The DFT code, with UPET 0.3.1 and ASE 3.30 for the paths", "known_error": "For vacancies in eight pure metals in our tests, plain r²SCAN missed measured barriers by 0.12 eV on average."}, "notes": ["The barrier is the least energy, above the lowest form of one isolated vacancy, at which the hops that were found join into an endless path. The energy to make the vacancy, its binding to other defects, and zero-point motion are left out.", "The supercell has 65 atoms and repeats every 10.8 Å, with the crystal's lattice held. The vacancy is neutral, since the crystal is a metal.", "The potential's own figures and the hops' lengths come from structures that the learned potential PET-MAD relaxed and DFT didn't. The potential was trained on r²SCAN.", "The limiting hop is that of DFT's path, and needn't be the one that sets the potential's own barrier.", "An element's sites are numbered in the order in which the structure lists them.", "The search follows a limited number of forms and hops, and can miss a lower path.", "Fixed settings of the search for hops, unless a run says otherwise: BFGS relaxes the defect's forms to 0.015 eV/Å or for 150 steps, whichever comes first. Each hop is first relaxed halfway along, in up to 5 of the roomiest ways past the atoms in between. Only hops that may bear on a barrier, and a few more, get a band, by one of those ways. Another way gets one only if its middle lies below that band's top, so a lower way can be missed. A band starts with 5 to 9 images between its ends, and has springs of 1 eV/Å² and the improved tangent. FIRE moves it to 0.3 eV/Å or for 25 steps, and then, with its top image climbing and looser limits for the others, to 0.04 eV/Å or for 80 steps. A band that passes a resting place is split there. A top image that hasn't settled is then moved on its own, by BFGS. A hop is given up if its ends relax to other places, if over 0.12 eV/Å is left on its top image, or if an atom jumps over 2.2 Å between images. In a larger cell BFGS relaxes each form and saddle to 0.01 eV/Å or for 110 steps, with a saddle kept from moving along its unstable mode, or along its band if none is found. It counts as lost there if its fastest atom's distance to one of its 4 nearest neighbours changes by over 0.3 Å. Any band still running 120 minutes into the search is stopped, and so is any relaxation at 180 minutes.", "Fixed settings of the denser bands in PET-MAD: up to 12 hops that still have no saddle, and may decide the easiest path or the barrier that was asked for, get such bands from two starts, and keep the lower. Those have 7 to 35 images between their ends, whatever number the run has set, and springs of 5 eV/Å². FIRE moves them whole for up to 250 steps, and only then do their top images climb, by BFGS. They are given up 220 minutes into the search, and in this potential the search's other two limits on time are 180 minutes longer than usual.", "Fixed settings of DFT's correction of a hop: it takes up to 10 quasi-Newton steps, which start from the potential's force constants and move no atom over 0.2 Å. They end once the next is predicted to change the energy by under 0.02 eV, or 0.06 after the last that is allowed, and that change is added. A saddle whose first forces reach 0.15 eV/Å (rms) is also tested by a step off it, if any step is left."], "caution": "Some of these results are doubtful; see the notes after them.", "values": {"barrier_eV": 0.5, "path_crosses_the_crystal": "along c", "hops_calculated_in_DFT": [{"between": "Mg3 and the split form on Mg2/Mg2", "atoms_move_by_Å": [2.93, 1.42], "saddle_above_the_lowest_form_eV": 0.4}, {"between": "Mg3 and Mg3", "length_Å": 3.55, "direction": "along [1 0 −1]", "saddle_above_the_lowest_form_eV": 0.5}, {"between": "Mg3 and the split form on Mg2/Mg2", "atoms_move_by_Å": [2.92, 1.45], "saddle_above_the_lowest_form_eV": 0.57}, {"between": "the split form on Mg2/Mg2 and Mg1", "atoms_move_by_Å": [2.88, 1.42], "saddle_above_the_lowest_form_eV": 0.61}, {"between": "Mg3 and Mg1", "length_Å": 3.06, "direction": "along ⟨211⟩", "saddle_above_the_lowest_form_eV": 0.87}], "energy_above_the_lowest_form_eV": {"Mg3": 0.0, "the split form on Mg2/Mg2": 0.26, "Mg1": 0.34}, "neighbours_of_the_moving_atom": {"at_the_limiting_saddle": "1 Rh at 2.58 Å and 4 Mg at 2.83 to 2.92 Å", "nearest_other_atom_there": "Mg at 3.36 Å", "nearest_Rh_there_had_they_not_moved": "2.37 Å", "nearest_Rh_when_it_is_on_its_lattice_site": "3 at 2.75 to 2.99 Å"}, "by_the_learned_potential_alone": {"barrier_without_size_correction_eV": 0.49, "energies_along_the_limiting_hop_without_size_correction_eV": [0.22, 0.34, 0.52, 0.69, 0.75, 0.69, 0.57, 0.35, 0.23], "limiting_hop_bows_by_Å": 0.0}}, "structure": {"cell": {"a": 5.662, "b": 13.594, "c": 7.273, "beta": 112.75}, "sites": [["La", "2a", 0, 0, 0], ["Mg", "2d", 0, 0.5, 0.5], ["Mg", "8j", 0.1185, 0.3853, 0.2134], ["Mg", "8j", 0.1491, 0.1769, 0.3252], ["Rh", "2c", 0, 0, 0.5], ["Rh", "4e", 0.25, 0.25, 0]], "relaxed_in": "r²SCAN", "starting_structure": "a calculated one from the Alexandria database"}, "ground_state": {"method": "r²SCAN", "program": "dft", "energy_above_hull_meV_per_atom": 77, "magnetic_order": "none"}, "notes_on_the_results": {"notes": ["As the potential relaxes it in this supercell, without DFT, the vacancy is lowest at Mg3 (1 atom of La has moved 2.4 Å). It is 0.08 eV higher at Mg1; and 0.22 eV higher when split, with one Mg between two empty sites, Mg2 and Mg2, that lie 2.87 Å apart (that Mg has 2 Rh at 2.62 Å and 10 Mg at 3.28 to 3.71 Å). A plain vacancy at Mg2 isn't stable.", "For 1 of the other forms, DFT's energy is that of a structure which the potential relaxed and DFT didn't, since DFT's forces on it were already small. Only hops between Mg's own sites were tried, though in an alloy a path through another element's may be lower.", "The barrier isn't corrected for the strain between the defect and its periodic copies, which is often worth 0.1 eV. The potential's correction, from a cell of 260 atoms (17.4 Å), wasn't applied, since the potential misses r²SCAN's energy for a form or saddle here by over 0.2 eV. With the larger cell's energies, the potential's own barrier would go from 0.49 to 0.57 eV. No elastic band was run there, and its forms and saddles were only relaxed again, so one of them may have turned into another.", "On the potential's vacancy and saddle, r²SCAN found forces of 0.08 eV/Å (rms). Relaxing them in r²SCAN moved atoms by up to 0.14 Å. That took 1 step for the vacancy and 1 step for the saddle.", "Of 21 candidate hops, the potential has a finished band for 16. With no correction for the cell's size, it has the limiting hop's top at 0.75 eV. The lowest hops that this calculation left to the potential are one from Mg3 to the split form on Mg2/Mg2, in which 2 atoms move together, by 3.18 and 1.45 Å, with its top at 0.78 eV; one from Mg3 to Mg3, in which 2 atoms move, but not in step, by 3.18 and 2.92 Å, at 0.78 eV; one from Mg3 to Mg3, in which 2 atoms move, but not in step, by 3.18 and 2.93 Å, at 0.78 eV. Those with no finished band include one from Mg3 to the split form on Mg2/Mg2, in which 2 atoms move, by 3.21 and 1.42 Å, whose roughly relaxed middle lies at 1.06 eV.", "Joining hops into one network in all three directions takes 0.61 eV, by a calculation that rests partly on structures which only the potential relaxed.", "In the supercell the potential has 0.43 eV for the saddle that limits its own easiest path, and on the same structures, with no atom moved, a second potential, PET-OMat, has 0.21 eV."]}, "run_times": {"this_property": ["The learned potential PET-MAD, relaxations and nudged elastic bands for a vacancy's hops, then single points of the smaller cell in PET-OMat (64 atoms, at least 16 paths, minima and saddles relaxed again with 259 atoms): 30 min on 16 vCPUs (AMD EPYC).", "The learned potential PET-MAD, finite-difference Hessian to precondition DFT's steps, 8 runs (64 atoms): 49 to 62 s each on 4 vCPUs (AMD EPYC), summing to 7.2 min.", "r²SCAN single point, 16 runs (64 atoms, 48 k-points): 81 s to 5.2 min each on 16 vCPUs, summing to 52 min.", "Together these used 22 vCPU-hours."]}}